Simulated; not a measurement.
{"formula": "Ag2PdCl4", "space_group": "Cmce", "property": "large polarons", "method": {"name": "r²SCAN, by Fröhlich's model and Feynman's solution of it, from the band masses, the Born charges and the vibrations at Γ", "program": "dft", "known_error": "In our tests on six simple semiconductors and halides, the electrons' coupling lay within 20% of the value that follows from measurements in five (listed by Devreese, arXiv:cond-mat/0004497) and was half of it in CuCl (whose measured phonon we took from memory), and holes, edges of d or f bands and compounds of Pb, Bi or Po weren't tested."}, "notes": ["Masses are in electron masses, at the polar phonons' energy from each band edge, and α is the Fröhlich coupling. The model leaves out short-range forces, which can trap a carrier whatever its α.", "Here k is in the reciprocal vectors of the cell that is given.", "The remaining notes are on the crystal's structure and ground state.", "r²SCAN puts Cu's and Ag's filled d levels too high, so such a compound's gap is typically 1 to 2 eV too narrow, and can close."], "caution": "Some of these results are doubtful; see the notes after them.", "values": {"electron_frohlich_coupling": null, "electron_polaron_binding_meV": null, "electron_polaron_mass_m_e": null, "hole_frohlich_coupling": null, "hole_polaron_binding_meV": null, "hole_polaron_mass_m_e": null, "mean_longitudinal_polar_phonon_meV": null}, "structure": {"cell": {"a": 10.109, "b": 8.076, "c": 8.1}, "sites": [["Ag", "8e", 0.25, 0.2247, 0.25], ["Pd", "4a", 0, 0, 0], ["Cl", "8d", 0.2295, 0, 0], ["Cl", "8f", 0, 0.1957, 0.7907]], "relaxed_in": "r²SCAN", "starting_structure": "a measured one from the Crystallography Open Database"}, "ground_state": {"method": "r²SCAN", "program": "dft", "energy_above_hull_meV_per_atom": 2, "magnetic_order": "none"}, "notes_on_the_results": {"notes": ["A polar vibration is so soft that the coupling depends on small errors in the forces. The lowest polar one lies at 28 cm⁻¹, and its kinetic energy is 46% Ag, 30% Cl and 23% Pd. Adding (2.5 meV)² to the square of each vibration's energy changes the coupling by more than our limit of 8%.", "ε∞ is 4.76 and ε₀ is 10.6, and 1/ε∞ − 1/ε₀, as a mean over directions, is 0.112. The longitudinal polar modes that screen most lie between 4 and 30 meV. One mean stands for them only roughly. Of all this, only ε∞ counts as a value.", "Electrons, at a point near k = (0, 0.53, 0.02): the conductivity mass is 1.9, and α uses ⟨√m⟩² = 1.9. Summed over the polar modes, α is 5.79, and with a mean phonon of 11 meV the length √(ħ/2mω) is 13.8 Å. The polaron is bound by 68.3 meV, and its mass is 11. The polaron's binding and mass are unsure, since so strongly coupled a carrier may well trap itself and hop, which a large polaron's model doesn't describe. At 0.32 Å⁻¹ from this edge the band is still within 0.05 eV of it, where even the heaviest fitted mass would put it 0.20 eV away. So the band is flatter along that way than the model takes it to be, or has another valley there, and these carriers' values are rough. None of these numbers for the electrons counts as a value, since they rest on that soft vibration.", "Holes, at Γ: the conductivity mass is 1.0, and α uses ⟨√m⟩² = 1.0. Summed over the polar modes, α is 4.26, and with a mean phonon of 11 meV the length √(ħ/2mω) is 18.7 Å. The polaron is bound by 48.2 meV, and its mass is 2.9. None of these numbers for the holes counts as a value, since they rest on that soft vibration, and since in r²SCAN another valley at the zone-boundary point k = (1, 0, 0), or a flat stretch of the band, lies within 0.05 eV of their edge, and the model leaves that out.", "The lowest vibration at Γ, at 19 cm⁻¹, is too near zero to tell whether the crystal would distort.", "With so narrow a calculated gap, ε∞ and a light band's mass can be far off, and the polarons' values with them."]}, "run_times": {"this_property": ["r²SCAN DFPT Γ-point phonons, permittivity and Born charges with their ground state (14 atoms, 72 k-points, further k-points of its own for the field's response): 1.7 min on 16 vCPUs (Intel Xeon).", "r²SCAN single point with band energies, 2 runs (14 atoms, 32 k-points): 14 s (bands at 56 k-points) and 22 s (bands at 204 k-points) on 16 vCPUs (Intel Xeon).", "r²SCAN single point with band energies, 3 runs (14 atoms, 32 k-points): from 14 s (bands at 1 k-point) to 17 s (bands at 11 k-points) on 4 vCPUs (Intel Xeon), summing to 48 s.", "Together these used 40 vCPU-minutes."]}}